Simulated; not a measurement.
{"material": "GaN with Sc on 16.7% of the cation sites, as a (0001) film at -2% biaxial strain", "wanted": "its permittivity, stiffness and piezoelectric constants", "series": ["GaN with n Sc on cation sites, in a cell of 48 formula units, as a film at -2% strain: the number n changes", "GaN with 8 Sc on cation sites, in a cell of 48 formula units, as a film: the strain changes", "GaN with 8 X on cation sites, in a cell of 48 formula units, as a film at -2% strain: the element X changes"], "method": "Plane-wave PAW DFT in our DFT code, at 0 K, in a neutral periodic cell of 48 formula units, Ga40Sc8N48, with a smooth cutoff centred at 570 eV (510 in HSE06). Structures were searched with the learned potential PET-MAD, and relaxed on the forces of r²SCAN+rVV10. The cations are in one fixed quasi-random arrangement. The film is a bulk cell with no surfaces, whose plane is held at this strain from the same composition's stress-free wurtzite phase (positive is tensile). Its height is free. Values in r²SCAN, PBEsol and LDA are each relaxed again in that functional, on its own lattice. Gaps are between the last filled and the first empty level on four k-points that include Γ, after a search for lower electronic states, and HSE06's are on the r²SCAN+rVV10 structures. Optical permittivities and Born charges are by perturbation theory, on k-points that our DFT code refines. The ions' harmonic response, the stiffness and the Berry phases are by finite differences on a shifted 2×2×2 k-mesh.", "definitions": "Permittivities are relative and at fixed strain, stiffnesses are at fixed field, and piezoelectric constants are the proper ones. All are those of one domain, with no part from moving walls, hopping defects or a change of phase. Axis 3 is c, from a cation to the anion that it bonds along c, and the tensors are averaged about it. d33f = e33/C33 and e31f = e31 − e33·C13/C33 are a clamped film's, kt² = e33²/(e33² + ε₀·ε33·C33), and the sound speed is the longitudinal one at open circuit. Stiffnesses are the slopes of the stress in the strained state, and C13 is that of σ3. The effective polar frequency is that at which one vibration with all the Born charges' strength would give the ions' part of the permittivity. The shifts are means along axis 3, for a field or a strain along it, and linearity is tested only there. Coordinations are Hoppe's effective ones.", "known_errors": ["Mean errors of r²SCAN+rVV10 against measurements at room temperature, with marks that were set beforehand: undoped wurtzites' stiffness, 5% on 15 values (mark 10%); undoped wurtzites' piezoelectric constants, 17% on 6 values (mark 20%); undoped wurtzites' static permittivity, 8% on 5 values (mark 15%); d33 in wurtzite alloys other than AlScN, 57% on 4 values (mark 30%), which misses; their gain in d33, 37% on 6 changes with doping (mark 50%); wurtzites' optical permittivity, 12% on 11 values (mark 10%) and 37% on 5 changes with doping (mark 50%), which misses.", "For GaN alone, the sizes were off by these amounts: static permittivity +0 to +1% (2 values); stiffness −2 to +5% (5 values); optical permittivity +1% (1 value).", "Most alloys' measured values are films' or resonators', and laboratories differ by up to about half, so that error may not all be the method's. Strained films, GaN's piezoelectric constants and hosts other than AlN, GaN and ZnO weren't checked against measurements.", "Against denser k-meshes, in three alloys, the semilocal permittivities, stiffnesses and e33 moved by 0.2% at most, and the shears' e by under 2%.", "In 8 polar cells VASP, along our DFT code's patterns of shifts, differed on average by 12.6% in the ions' part of ε33, 1.2% in e33 and 0.3% in C33.", "In 12 nitride alloys, the standard deviation between two or three quasi-random arrangements was 0 to 8% in e33, 1 to 12% in d33f and 0 to 5% in ε33."], "phases": {"wurtzite": {"static_permittivity_33": {"r²SCAN+rVV10": 11.12, "r²SCAN": 11.22, "PBEsol": 11.74, "LDA": 11.33}, "static_permittivity_11": {"r²SCAN+rVV10": 9.73, "r²SCAN": 9.78, "PBEsol": 10.3, "LDA": 9.99}, "optical_permittivity_33": {"r²SCAN+rVV10": 5.75, "r²SCAN": 5.74, "PBEsol": 6.23, "LDA": 6.1}, "optical_permittivity_11": {"r²SCAN+rVV10": 5.49, "r²SCAN": 5.48, "PBEsol": 5.95, "LDA": 5.83}, "e33_C_per_m2": {"r²SCAN+rVV10": 0.77, "r²SCAN": 0.71, "PBEsol": 0.72, "LDA": 0.79}, "e31_C_per_m2": {"r²SCAN+rVV10": -0.62, "r²SCAN": -0.6, "PBEsol": -0.61, "LDA": -0.64}, "e15_C_per_m2": {"r²SCAN+rVV10": -0.42, "r²SCAN": -0.39, "PBEsol": -0.4, "LDA": -0.42}, "d33f_pm_per_V": {"r²SCAN+rVV10": 2.16, "r²SCAN": 2.0, "PBEsol": 2.13, "LDA": 2.2}, "e31f_C_per_m2": {"r²SCAN+rVV10": -0.89, "r²SCAN": -0.84, "PBEsol": -0.86, "LDA": -0.92}, "thickness_coupling_kt2_percent": {"r²SCAN+rVV10": 1.7, "r²SCAN": 1.4, "PBEsol": 1.5, "LDA": 1.7}, "C33_GPa": {"r²SCAN+rVV10": 357, "r²SCAN": 354, "PBEsol": 339, "LDA": 361}, "C11_GPa": {"r²SCAN+rVV10": 343, "r²SCAN": 341, "PBEsol": 324, "LDA": 342}, "C12_GPa": {"r²SCAN+rVV10": 162, "r²SCAN": 158, "PBEsol": 154, "LDA": 166}, "C13_GPa": {"r²SCAN+rVV10": 125, "r²SCAN": 121, "PBEsol": 119, "LDA": 130}, "C44_GPa": {"r²SCAN+rVV10": 76, "r²SCAN": 78, "PBEsol": 72, "LDA": 75}, "sound_speed_along_c_km_per_s": {"r²SCAN+rVV10": 7.94, "r²SCAN": 7.92, "PBEsol": 7.74, "LDA": 7.88}, "gap_eV": {"r²SCAN+rVV10": 2.86, "r²SCAN": 2.86, "PBEsol": 2.39, "LDA": 2.61, "HSE06": 3.73}, "lattice_constants_A": {"r²SCAN+rVV10": [3.17, 5.272], "r²SCAN": [3.177, 5.282], "PBEsol": [3.173, 5.28], "LDA": [3.144, 5.234]}, "what_explains_them_in_r²SCAN+rVV10": {"c_over_a": 1.663, "mean_u": 0.3737, "least_and_most_buckling_of_a_column_A": [0.54, 0.71], "volume_per_cation_site_A3": 22.94, "density_g_per_cm3": 5.761, "by_element": {"Ga": {"coordination": 4.0, "bond_A": 1.934, "bader_charge_e": 1.66, "born_charge_11_33_e": [2.64, 2.78], "shift_against_N_pm_per_MV_per_cm": 0.23, "shift_against_N_pm_per_percent_of_strain": 0.66}, "Sc": {"coordination": 4.0, "bond_A": 2.051, "bader_charge_e": 1.89, "born_charge_11_33_e": [3.05, 3.2], "shift_against_N_pm_per_MV_per_cm": 0.28, "shift_against_N_pm_per_percent_of_strain": 1.96}, "N": {"coordination": 3.9, "bond_A": 1.949, "bader_charge_e": -1.7, "born_charge_11_33_e": [-2.71, -2.85]}}, "mean_stress_in_the_plane_GPa": -8.0, "effective_polar_frequency_11_33_per_cm": [570, 533], "ions'_part_of_the_permittivity_33": {"linear": 5.37, "between fields of ±1 MV/cm": 5.37}, "with_the_ions_clamped": {"e33_C_per_m2": -0.99, "C33_GPa": 439}, "ions'_part_of_e33_C_per_m2": {"linear": 1.76, "between strains of ±0.5%": 1.76}}}}, "changes": {"from": "GaN with Sc on 16.7% of the cation sites, as a (0001) film at 0% biaxial strain", "the wurtzite phase's static permittivity along c": {"r²SCAN+rVV10": -0.58, "r²SCAN": -0.56, "PBEsol": -0.63, "LDA": -0.61, "methods_agree_on_the_sign": "yes"}, "the wurtzite phase's e33, in C/m²": {"r²SCAN+rVV10": -0.44, "r²SCAN": -0.42, "PBEsol": -0.44, "LDA": -0.45, "methods_agree_on_the_sign": "yes"}, "the wurtzite phase's d33 with its plane clamped, in pm/V": {"r²SCAN+rVV10": -1.73, "r²SCAN": -1.67, "PBEsol": -1.81, "LDA": -1.78, "methods_agree_on_the_sign": "yes"}, "the wurtzite phase's thickness coupling kt², in %": {"r²SCAN+rVV10": -2.6, "r²SCAN": -2.4, "PBEsol": -2.5, "LDA": -2.8, "methods_agree_on_the_sign": "yes"}, "the wurtzite phase's C33, in GPa": {"r²SCAN+rVV10": 47, "r²SCAN": 45, "PBEsol": 45, "LDA": 49, "methods_agree_on_the_sign": "yes"}}, "r²SCAN+rVV10_structure_of_the_wurtzite_phase": {"cell_A": [[9.511, 0.0, 0.0], [0.0, 10.982, 0.0], [0.0, 0.0, 10.544]], "fractional_positions": {"Ga": "0.0007 0.0006 0.9999; 0.1650 0.2486 0.9994; 0.9993 0.1646 0.2496; 0.1634 0.4123 0.2486; 0.9970 0.0001 0.4999; 0.1624 0.2497 0.4995; 0.9991 0.1668 0.7498; 0.1643 0.4134 0.7520; 0.0031 0.5014 0.9978; 0.1622 0.7524 0.0010; 0.0008 0.6695 0.2496; 0.1625 0.9203 0.2479; 0.9978 0.4998 0.5033; 0.1607 0.7530 0.4995; 0.9986 0.6670 0.7493; 0.1620 0.9193 0.7523; 0.3310 0.9999 0.0002; 0.4997 0.2503 0.0026; 0.3312 0.1694 0.2474; 0.5031 0.4098 0.2493; 0.5029 0.2470 0.4970; 0.3316 0.1640 0.7517; 0.3312 0.4956 0.0068; 0.4994 0.7507 0.9986; 0.5007 0.9213 0.2511; 0.5043 0.7518 0.5033; 0.5005 0.9188 0.7499; 0.8340 0.2506 0.9970; 0.6685 0.1639 0.2526; 0.6709 0.9987 0.5005; 0.8339 0.2496 0.5029; 0.6683 0.1656 0.7470; 0.8367 0.4174 0.7513; 0.6662 0.5001 0.9988; 0.8379 0.7497 0.9975; 0.8365 0.9179 0.2519; 0.6712 0.4998 0.5049; 0.8345 0.7495 0.5029; 0.6710 0.6695 0.7505; 0.8370 0.9160 0.7480", "Sc": "0.3322 0.0013 0.4981; 0.5020 0.4107 0.7514; 0.3301 0.6696 0.2434; 0.3317 0.4974 0.4936; 0.3301 0.6697 0.7529; 0.6677 0.0007 0.9986; 0.8365 0.4141 0.2494; 0.6681 0.6704 0.2496", "N": "0.9987 0.0022 0.1850; 0.1631 0.2479 0.1843; 0.9977 0.1652 0.4362; 0.1529 0.4117 0.4323; 0.9991 0.0029 0.6852; 0.1657 0.2481 0.6865; 0.9996 0.1662 0.9350; 0.1666 0.4142 0.9374; 0.0092 0.5064 0.1813; 0.1563 0.7586 0.1833; 0.9984 0.6647 0.4363; 0.1560 0.9154 0.4316; 0.0019 0.5002 0.6889; 0.1556 0.7571 0.6837; 0.0016 0.6656 0.9338; 0.1655 0.9178 0.9376; 0.3319 0.0023 0.1882; 0.5022 0.2444 0.1874; 0.3314 0.1771 0.4312; 0.5132 0.4117 0.4351; 0.3304 0.9982 0.6944; 0.4990 0.2366 0.6806; 0.3332 0.1672 0.9382; 0.4979 0.4168 0.9469; 0.3335 0.4876 0.1926; 0.5007 0.7618 0.1803; 0.3329 0.6773 0.4418; 0.5094 0.9146 0.4353; 0.3267 0.4957 0.6880; 0.5086 0.7546 0.6872; 0.3303 0.6638 0.9525; 0.4913 0.9139 0.9333; 0.6689 0.9996 0.1948; 0.8333 0.2402 0.1814; 0.6702 0.1646 0.4381; 0.8341 0.4156 0.4462; 0.6697 0.9991 0.6880; 0.8340 0.2510 0.6881; 0.6658 0.1763 0.9308; 0.8354 0.4182 0.9381; 0.6609 0.4969 0.1814; 0.8424 0.7557 0.1817; 0.6683 0.6653 0.4463; 0.8345 0.9145 0.4380; 0.6751 0.5042 0.6891; 0.8356 0.7509 0.6873; 0.6679 0.6677 0.9375; 0.8426 0.9129 0.9316"}}, "run_times": ["one phase's search with PET-MAD, and its r²SCAN+rVV10 relaxations in our DFT code (96 atoms): 117 s on 4 vCPUs (AMD EPYC).", "one phase's search with PET-MAD, and its r²SCAN+rVV10 relaxations in our DFT code (96 atoms): 120 s on 8 vCPUs (AMD EPYC).", "one phase's r²SCAN+rVV10 relaxations in our DFT code as a clamped film, with starts and steps from PET-MAD (96 atoms): 100 s on 8 vCPUs (AMD EPYC).", "r²SCAN+rVV10 relaxations and responses to fields and strains, for 1 phase, in our DFT code (96 atoms): 105 s on one H200.", "the phases relaxed again in r²SCAN, in our DFT code, with steps from PET-MAD (96 atoms): 115 s on 8 vCPUs (AMD EPYC).", "r²SCAN relaxations and responses to fields and strains, for 1 phase, in our DFT code (96 atoms): 74 s on one H200.", "the phases relaxed again in PBEsol, in our DFT code, with steps from PET-MAD (96 atoms): 64 s on 8 vCPUs (AMD EPYC).", "PBEsol relaxations and responses to fields and strains, for 1 phase, in our DFT code (96 atoms): 73 s on one H200.", "the phases relaxed again in LDA, in our DFT code, with steps from PET-MAD (96 atoms): 88 s on 8 vCPUs (AMD EPYC).", "LDA relaxations and responses to fields and strains, for 1 phase, in our DFT code (96 atoms): 53 s on one H200.", "HSE06 single points in our DFT code, with a search for lower electronic states (96 atoms): 12 s on one H200."]}